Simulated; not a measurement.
{"formula": "HfZr3", "space_group": "P6_3/mmc", "property": "Bader charges", "method": {"name": "r²SCAN, with Bader's analysis of the density", "program": "our DFT code", "known_error": "In our tests on over 100 crystals, our DFT code's and VASP's mean charges of an element differed by 0.01 e in the median, and by about 0.3 e at most, in perchlorates, where our DFT code's match a calculation with all the electrons."}, "notes": ["A Bader charge is not an oxidation state: in a salt it's usually smaller, and in an alloy it also counts how the atoms share the space.", "Our own script averages the atoms' charges, and gives any maximum of the density on a bond between two like atoms of a non-metal or metalloid to those atoms.", "Electrons between the atoms, as in an electride, count as an atom's unless the density has a maximum there.", "The values leave out spin–orbit coupling."], "structure": {"cell": {"a": 6.471, "c": 5.125}, "sites": [["Hf", "2c", "1/3", "2/3", 0.25], ["Zr", "6h", 0.8327, 0.6654, 0.25]], "relaxed_in": "r²SCAN", "starting_structure": "a calculated one from the Materials Project"}, "values": {"mean_charges_e": {"Hf": -0.68, "Zr": 0.24}, "mean_basin_volumes_Å3": {"Hf": 27.3, "Zr": 21.8}, "electrons_outside_the_atoms_per_formula_unit": 0.03}, "ground_state": {"method": "r²SCAN", "program": "our DFT code", "energy_above_hull_meV_per_atom": 34, "magnetic_order": "none"}, "notes_on_the_results": {"notes": ["The density has maxima away from the nuclei, whose 0.03 electrons per formula unit belong to no atom."]}, "run_times": {"this_property": ["Our DFT code, r²SCAN single point with Bader charges (8 atoms, 640 k-points): 68 s on 4 vCPUs (AMD EPYC)."]}}